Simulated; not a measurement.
{"formula": "Ca2RhCu3Ga4", "space_group": "P-4m2", "property": "optical response and colour of a metal", "method": {"name": "r²SCAN", "program": "dft", "known_error": "In our tests on 21 metals, its reflectance near 633 nm missed the measured one by 4 percentage points in the median, but by 19 to 28 in copper, TiN and AuAl₂, and in an earlier test by 38 in VN."}, "notes": ["The spectrum is that of independent particles, without local fields or spin–orbit coupling. The free electrons' damping isn't calculated, but taken as 0.1 eV. The transitions between bands are smeared by 0.1 eV, and their lifetimes, which would smooth peaks and dips, are left out.", "A reflectance is a flat surface's at normal incidence, and the colour is that of its mirror reflection in daylight. They and ε are means over polarisations. The film is free-standing and has that mean ε, and the sunlight is AM1.5G. The sphere is far smaller than the wavelength, and a value for a range is a mean over photon energy.", "r²SCAN puts the filled d bands of Cu too high, so any transitions from them begin too low, in a true metal by some tenths of an eV.", "The lowest plasmon is taken as the first energy at which ε₁ rises through zero with an ε₂ under 2, or under 5 if that zero is sharp. The strongest peak of energy loss can lie far higher. Over 8 eV ε₁ often grazes zero, so the plasmon can be many eV wide, and another zero could have counted. Its energy hasn't been tested against measurement."], "values": {"unscreened_plasma_energy_of_free_electrons_eV": 4.89, "least_unscreened_plasma_energy_over_polarisations_eV": 2.85, "polarisation_of_plasmon_and_onset": "across c", "lowest_plasmon_eV": 13.49, "interband_onset_eV": null, "reflectance_percent": {"450 nm": 60, "550 nm": 68, "633 nm": 73, "650 nm": 73}, "permittivity_at_633_nm": {"ε1": -15, "ε2": 15}, "interband_ε2": {"0.5 eV": 68, "0.75 eV": 68, "1 eV": 42, "1.25 eV": 31, "1.5 eV": 27, "2 eV": 14, "3 eV": 6.6, "5 eV": 6.2}, "plasmonic_quality_−ε1/ε2_at_633_nm": 1.0, "colour_CIELAB": {"L*": 86, "a*": 2, "b*": 7, "C*": 8}, "sunlight_absorbed_by_an_opaque_piece_percent": 30, "daylight_through_a_10_nm_film_percent": 32, "width_of_hyperbolic_range_eV": 0.0, "absorption_of_a_small_sphere_in_water_um2_per_um3": {"400 to 700 nm": 24, "700 to 1350 nm": 3.8}, "mean_interband_ε2_from_800_to_2500_nm": 46}, "structure": {"cell": {"a": 4.035, "c": 10.659}, "sites": [["Ca", "2g", 0, 0.5, 0.2564], ["Rh", "1a", 0, 0, 0], ["Cu", "1b", 0.5, 0.5, 0], ["Cu", "2g", 0, 0.5, 0.6366], ["Ga", "1c", 0.5, 0.5, 0.5], ["Ga", "1d", 0, 0, 0.5], ["Ga", "2g", 0, 0.5, 0.8667]], "relaxed_in": "r²SCAN", "starting_structure": "a calculated one from the Alexandria database"}, "ground_state": {"method": "r²SCAN", "program": "dft", "energy_above_hull_meV_per_atom": 21, "magnetic_order": "none"}, "notes_on_the_results": {"notes": ["The free electrons' plasma energy is 4.89 eV (5.6 across c and 2.8 along c). The plasmon is given for light polarised across c, where the crystal conducts best. With the transitions between bands, the lowest plasmon lies at 13.49 eV, where that polarisation's ε₁ rises through zero and ε₂, with the free electrons' part, is 0.73.", "Up to 8 eV, the mean ε₂ of the transitions between bands has a local peak of 7.8 at 4.5 eV. For light polarised across c, the ε₂ of the transitions between bands is already over 1 at 0.3 eV, the lowest energy that is looked at, so no onset is given. A clear window, in which it stays under 1 just above the plasmon, is looked for only where the plasmon lies under 5 eV.", "The absorption of a small sphere of it in water has no strong, clear peak between 0.5 and 5 eV, but rises to 85 μm² per μm³ by 5 eV. The sphere's plasmon needs ε₁ near −3.5 and a small ε₂.", "From 3.42 eV to 4.53 eV, ε₁ is negative for one polarisation and positive for another, and that is the widest of several such stretches. But to count as hyperbolic it has to be larger in size than ε₂ in both, and no such range is 0.05 eV wide. Within that stretch it comes nearest at 3.92 eV, where ε is −1.7 + 5.4i across c and 1.8 + 7.2i along c."]}, "run_times": {"this_property": ["r²SCAN single point with independent-particle optics (10 atoms, 324 k-points, 162-point k-mesh for the optics, 144 bands, k·p interpolation between the k-points): 3.0 min on 4 vCPUs (Intel Xeon)."]}}